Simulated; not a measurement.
{"formula": "Mg2Ag3Ga", "space_group": "P2/m", "property": "electric field gradients and quadrupole couplings", "method": {"name": "r²SCAN", "program": "dft", "known_error": "In our tests on 74 crystals, 83 quadrupole couplings of various elements lay typically 10% from the measured ones, and within 25% four times in five, though small ones can be far off."}, "notes": ["The gradients are for atoms at rest. Vzz is the tensor's principal value of largest size. A coupling is the size of eQVzz/h, for the isotope's tabulated quadrupole moment Q (Stone, IAEA, INDC(NDS)-0833, 2021). A site's number counts its element's sites in the structure's order."], "caution": "Some of these results are doubtful; see the notes after them.", "values": {"sites": {"Mg1": {"Vzz_1e21_V_per_m2": 0.47, "asymmetry": 0.37, "isotope": "25Mg", "quadrupole_coupling_size_MHz": 2.25, "highest_NQR_line_MHz": 0.657}, "Mg2": {"Vzz_1e21_V_per_m2": -0.45, "asymmetry": 0.53, "isotope": "25Mg", "quadrupole_coupling_size_MHz": 2.17, "highest_NQR_line_MHz": 0.62}, "Mg3": {"Vzz_1e21_V_per_m2": 0.45, "asymmetry": 0.81, "isotope": "25Mg", "quadrupole_coupling_size_MHz": 2.15, "highest_NQR_line_MHz": 0.586}, "Ag1": {"Vzz_1e21_V_per_m2": -1.19, "asymmetry": 0.61}, "Ag2": {"Vzz_1e21_V_per_m2": null}, "Ga": {"Vzz_1e21_V_per_m2": 1.33, "asymmetry": 0.19, "Vzz_axis": "at 37° to its shortest bond (to Ag)", "isotope": "69Ga", "quadrupole_coupling_size_MHz": 5.51, "highest_NQR_line_MHz": 2.77}}}, "structure": {"cell": {"a": 4.606, "b": 6.553, "c": 7.313, "beta": 108.1}, "sites": [["Mg", "1a", 0, 0, 0], ["Mg", "1b", 0, 0.5, 0], ["Mg", "2m", 0.3329, 0, 0.6671], ["Ag", "2j", 0.5, 0.2457, 0], ["Ag", "4o", 0.173, 0.2646, 0.3446], ["Ga", "2n", 0.343, 0.5, 0.6873]], "relaxed_in": "r²SCAN", "starting_structure": "a calculated one from the Alexandria database"}, "ground_state": {"method": "r²SCAN", "program": "dft", "energy_above_hull_meV_per_atom": 23, "magnetic_order": "none"}, "notes_on_the_results": {"notes": ["In 10²¹ V/m², Vzz comes out as +0.67 (asymmetry 0.10) at Ag2. That isn't given as a value, since it changes much with the k-points.", "At Ga, a coarser mesh of k-points changes the gradient by 6%.", "By Löwdin's projections, Ga's p orbital along the axis of Vzz holds 0.94 electrons, and the two across it 1.04 each on average. These counts move charge from anions to cations, so they compare only between sites with like neighbours, and to about 0.03 electron. In our tests an imbalance of under 0.2 electron followed the gradient poorly.", "At Mg1, Mg2, Mg3 and Ag1, a coarser mesh of k-points may change the gradient by up to a quarter, or by 0.04 × 10²¹ V/m² where it is small.", "Where the asymmetry is near 1, Vzz's sign and axis say little.", "The remaining notes are on the crystal's structure and ground state.", "The crystal's structure is within 0.1 Å of space group Cmmm."]}, "run_times": {"this_property": ["r²SCAN single point with electric field gradients, 2 runs (12 atoms): 15 s (440 k-points) and 25 s (900 k-points) on 16 vCPUs (AMD EPYC).", "r²SCAN single point (12 atoms, 440 k-points): 23 s on 16 vCPUs (AMD EPYC).", "Together these used 17 vCPU-minutes."]}}